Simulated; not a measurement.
{"formula": "TiCoBi", "space_group": "F-43m", "property": "band gap under pressure", "method": {"name": "r²SCAN, from cells of slightly less and more volume with the shape and atoms relaxed, at 0 K", "program": "dft", "known_error": "In our tests of r²SCAN on nine mostly stiff crystals without moments, the gap's dE/d ln V was on average 1.0 eV from the measured one and its dE/dP 7 meV per GPa, though a soft crystal's error per GPa can be many times that."}, "notes": ["The slopes leave out spin–orbit coupling, which can change them.", "The remaining notes are on the crystal's structure and ground state.", "r²SCAN puts the magnetic metals Cr, Fe and Co too low in energy beside many of their compounds, so one that has been made can seem unstable, most of all where that element is among its competing phases."], "caution": "The crystal's structure or ground state is in some doubt; see the notes after the results.", "structure": {"cell": {"a": 5.987}, "sites": [["Ti", "4a", 0, 0, 0], ["Co", "4c", 0.25, 0.25, 0.25], ["Bi", "4b", 0.5, 0.5, 0.5]], "relaxed_in": "r²SCAN", "starting_structure": "a calculated one, made by putting other elements into a structure from the Materials Project or the Crystallography Open Database and relaxing it with the learned potential PET-OMat"}, "values": {"gap_slope_with_pressure_meV_per_GPa": 7.5, "gap_slope_with_log_volume_eV": -1.01, "least_direct_gap_slope_with_log_volume_eV": -2.21, "hydrostatic_bulk_modulus_GPa": 136}, "ground_state": {"method": "r²SCAN", "program": "dft", "energy_above_hull_meV_per_atom": 1, "band_gap_eV": 1.01, "band_gap_with_spin_orbit_eV": 0.98, "magnetic_order": "none"}, "notes_on_the_results": {"notes": ["With 2% less and more volume (steps of 0.02 in ln V), and the shape and atoms relaxed, the pressure changes by +2.84 and −2.59 GPa, which is a bulk modulus of 136 GPa.", "The r²SCAN gap changes by +20 meV when squeezed and by −20 meV when stretched, so dE/d ln V is −1.01 eV and dE/dP is 7.5 meV per GPa.", "The least direct gap changes by +45 meV when squeezed and by −44 meV when stretched, so its dE/d ln V is −2.21 eV and its dE/dP is 16.3 meV per GPa.", "The remaining notes are on the crystal's structure and ground state.", "Spin–orbit coupling narrows the gap in r²SCAN little, if at all. In our tests on such compounds of Pb, Bi or Po, that gap was typically 20 to 30% narrower than HSE06's, which may itself be too wide."]}, "run_times": {"this_property": ["r²SCAN relaxation in a fixed cell, 3 runs (3 atoms, 9×9×9 k-mesh, 1 step): 5 to 7 s each on 4 vCPUs (AMD EPYC), summing to 18 s.", "r²SCAN single point with band energies, 3 runs (3 atoms, 6×6×6 k-mesh, bands at 34 k-points): 6 s each on 4 vCPUs (AMD EPYC), summing to 18 s.", "Together these used 2.4 vCPU-minutes."]}}